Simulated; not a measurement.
{"formula": "CeVBr6", "space_group": "C2/m", "property": "refractive index and optical absorption", "method": {"name": "r²SCAN+U+rVV10 by independent particles, moved to HSE06's gap, without excitons, local fields, phonons or spin–orbit coupling", "program": "dft", "known_error": "We have no test on magnets, and in our tests on 54 other crystals with direct gaps over 1.2 eV, it missed the refractive index measured below the gap by 3% on average."}, "notes": ["Spin–orbit coupling, which is left out, splits a partly filled f shell, and may change the gap and this spectrum markedly.", "HSE06 can hold up moments and open a false gap in a compound that is really a metal, as many with one d electron or a mixed valence are.", "The onsets share the error of HSE06's gap. In our tests on 44 magnetic insulators of 3d metals, HSE06 missed the measured gap, mostly an edge of absorption, by 0.7 eV on average, and was usually too wide.", "Coordinates of k are in the reciprocal axes of the conventional cell.", "The remaining notes are on the crystal's structure and ground state.", "r²SCAN leaves the 4f electron of trivalent Ce at the Fermi level, which can make an insulator a metal. A partly filled 4f shell has several states in r²SCAN, and a calculation can end in one that is up to 0.1 eV per atom above the lowest.", "Beside the open 4f shell of trivalent Ce, Eu or Yb, the gap in r²SCAN+U+rVV10 usually opens at the 4f levels, and was 4 to 8 times too narrow in our tests on five oxides.", "r²SCAN+U+rVV10 can choose the wrong magnetic order, or give one to a crystal that really has none."], "caution": "The crystal's structure or ground state is in some doubt; see the notes after the results.", "values": {"refractive_index_at_long_wavelengths": 2.33, "electronic_permittivity": 5.51, "refractive_index_at_589_nm": 1.66, "refractive_index_at_589_nm_by_polarisation": {"at 54° from c": 0.69, "at 35° from a": 2.17, "along b": 2.12}, "birefringence_at_long_wavelengths": 0.715, "birefringence_at_589_nm": 1.479, "abbe_number": null, "onset_of_direct_absorption_at_1_per_μm_eV": 1.71, "onset_above_band_gap_eV": 0.1, "onset_of_direct_absorption_at_10_per_μm_eV": 1.75, "direct_absorption_at_589_nm_per_μm": 30, "efficiency_of_an_ideal_solar_cell_0.5_μm_thick_by_direct_absorption_percent": 25.9}, "structure": {"cell": {"a": 6.672, "b": 11.628, "c": 6.658, "beta": 108.36}, "sites": [["Ce", "2a", 0, 0, 0], ["V", "2d", 0, 0.5, 0.5], ["Br", "4i", 0.2537, 0, 0.7397], ["Br", "8j", 0.2284, 0.3382, 0.7344]], "relaxed_in": "r²SCAN+U+rVV10 (U = 1 eV on V)", "starting_structure": "a calculated one from the Alexandria database"}, "ground_state": {"method": "r²SCAN+U+rVV10", "program": "dft", "energy_above_hull_meV_per_atom": 99, "magnetic_order": "ferromagnetic", "kind_of_order_is_decided_in_this_method": false}, "notes_on_the_results": {"notes": ["Every transition is moved up by 1.34 eV, which makes the least direct gap 1.61 eV, as in HSE06. That is also its band gap.", "The transition across r²SCAN+U+rVV10's least direct gap, at the zone-boundary point k = (0, 1, 0), is forbidden or nearly so: its Kane energy 2|p|²/m is under 0.01 eV. No transition at that point up to 3.0 eV higher has a mean Kane energy of 1 eV.", "Some polarisation reaches 1 per μm at 1.70 eV, and at 1.80 eV all of them do, a spread of 0.09 eV. The first polarisation lies at 52° from a and the last along b, 90° apart.", "Up to 9 eV, the mean ε₂, smoothed by 0.1 eV, has peaks of 11 at 1.8 eV, 1.9 at 3.3 eV, 1.5 at 4.6 eV and 5.0 at 6.6 eV.", "Light of 589 nm lies above the direct gap, so the index there is the real part of a complex one, which we haven't tested and which can change fast with the wavelength. The mean index doesn't rise from 656 nm to 486, where it is 2.62 and 1.40, so it has no Abbe number.", "The mean indices, the absorption, its onsets and the efficiency are from n and k averaged over the three principal polarisations, whose permittivities are the eigenvalues of the complex tensor. The electronic permittivity is the mean of those eigenvalues in the static limit, and so needn't be the mean index squared. At 589 nm the three polarisations have indices of 0.69, 2.12 and 2.16, and coefficients 4πk/λ of 63, 7.8 and 20 per μm. The onsets that are given for single polarisations are for linear ones, which needn't be these. Where the polarisations differ much, a real film or powder can be far from their mean, depending on its grains' size and orientation. For the first polarisation, ε₁ is negative, and a flat face would reflect 76% of the light, so the coefficient says how fast light dies away inside the crystal, and not how much of a beam is absorbed. Strong transitions at lower photon energies push at least one polarisation's ε₁ near or below zero there. Local fields and those transitions' lifetimes would move and weaken that resonance, so the values at this wavelength are only rough.", "Sunlight (AM1.5G) offers 25.1 mA/cm² above the band gap of 1.61 eV, of which a film 500 nm thick on a mirror, with no reflection at its front, absorbs 21.5. With only the radiative loss of a perfect absorber with that gap, a film's efficiency would be 25.9%. That is as uncertain as the absorption near the edge.", "The shift exceeds the gap that it corrects, so the strength of the absorption near the edge is uncertain. Where that absorption is strong, the index is uncertain too, even at long wavelengths. In a magnet one shift for all transitions is crude, and those within an ion's own shell, which colour many such crystals, are missing. Local fields would lower the index and the absorption most for light polarised perpendicular to its layers. In our tests on four layered semiconductors, that index less the one within the layers was 0.2 to 0.6 too high, so a large birefringence may be half the real one, and a small one many times too small or of the wrong sign. r²SCAN+U+rVV10 misplaces the f levels of Ce, so the transitions from or to them are unreliable.", "The remaining notes are on the crystal's structure and ground state.", "The magnetic order is undecided, since the lowest states are too close to rank with confidence.", "The gap depends on the order: in r²SCAN+U+rVV10 and on the same k-points, another state, with opposed spins and no net moment, has a gap that is 0.05 eV wider."]}, "run_times": {"this_property": ["HSE06 single point with band energies (8 atoms, 30 k-points, bands at 4 k-points, spin-polarised): 32 min on 16 vCPUs (Intel Xeon).", "r²SCAN+U+rVV10 single point with independent-particle optics, 2 runs (8 atoms, 192 k-points, spin-polarised): 52 s (1 k-point for the optics, 29 empty bands) and 7.5 min (61 empty bands, k·p interpolation between the k-points) on 16 vCPUs (Intel Xeon).", "Together these used 11 vCPU-hours."]}}